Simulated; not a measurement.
{"property": "binding energies and charge levels of a defect pair", "host": "β-Ga₂O₃", "formula": "Ga2O3", "space_group": "C2/m", "defect": "Al on a site of Ga next to Li on a site of Ga", "symbol": "Al_Ga–Li_Ga", "method": "The defects' values and the gaps are calculated by DFT, and not measured. The main ones are the hybrid HSE06's, with PBE0's and r²SCAN's beside them where those were obtained. The program is the DFT code (and for some runs version 0.2.0), a plane-wave PAW code, at 420 eV, with one mean-value k-point in each supercell. In every functional the cell is held at r²SCAN's lattice, and the host's sites and the distances between them are r²SCAN's. At each charge r²SCAN relaxed many starts in the small cell (sites, bonds made or broken, spins and random moves), and the best of those in the main cell. HSE06 then relaxed the best few at the charges that might be stable, with further starts where a carrier might settle on one atom. PBE0, whose gap is wider, relaxed HSE06's lowest states again. Charged cells have Kumagai and Oba's correction (Phys. Rev. B 89, 195205), by our own code, with the static permittivity. Band edges are the perfect crystal's in the same functional, a hybrid's from a coarse mesh plus r²SCAN's change to a fine one, and they aren't shifted to the measured gap. As a check of the size, r²SCAN's lowest structures were relaxed again in the large cell. There is no spin–orbit coupling, dispersion term or vibrational energy. Each run's spin is collinear and fixed. Open shells with no net spin were tried only on dangling bonds in a covalent crystal, or where some moments had turned over by themselves. Holes on separate anions were mostly tried only with parallel spins, so their net spin is undecided.", "known_error": "Against 60 measured levels of pairs, most of them in Si and none a deep one in an oxide, this method's HSE06 missed by 0.09 eV on average and by at most 0.42, so close levels or spins may be in the wrong order, and 14 of the 60 came out metastable or at or beyond a band's edge. Against 18 measured binding energies HSE06 missed by 0.21 eV on average and by at most 0.74, nearly always binding too strongly. Other functionals' values weren't checked against measurements. Levels in wide-gap oxides and nitrides are probably less sure, since they move with the share of exact exchange. The large cell moved about 95% of r²SCAN's levels and bindings by 0.09 eV or less, though it tends to move a layered host's further. Searching 61 defects again, with three times the random moves, found a lower state in HSE06 for 5 of them, by 0.2 to 0.5 eV, and at 7 of 183 stable charges.", "definitions": "The two parts are nearest neighbours of their kinds of site, and an interstitial lies beside its partner or on an atom beside it. A binding energy is the separate parts' energy less the pair's, so it's positive where they attract. At a fixed charge the parts share it in the cheapest way that their counted states allow, which may leave a hole (h⁺) or an electron (e⁻) to the crystal. At a given Fermi level each has its own stable charge, and electrons come and go at that level. A neutral defect is the lowest of its neutral state and its charged ones with their carriers given to the crystal, at the band's edge or self-trapped. Each charge has the lowest sites, shape and spin that were found for it, so a level may join states on unlike sites. Levels are thermodynamic. Stable charges, structures and unlabelled values are HSE06's. A level at or just beyond an edge is of a localised state, and may lie inside the real gap, above all where HSE06's is too narrow. Another functional's values are for the same charges, from its own valence band, and may lie outside its own gap. They're left out where no such state was obtained in it, or its lowest isn't counted. A state isn't counted if a carrier has over 30% of its weight spread on the far half of the atoms, so shallow, hydrogen-like levels are missing, and such a donor or acceptor shows as charged across the gap. Nor is one in which the host breaks down at an extreme charge, by joining its anions with more holes than the parts bring or by further atoms leaving their sites, though most that have a milder charge's shape do count, as do most pairs with v_O at +2. Such states weren't searched in full. A state's energy is its cell's less the perfect cell's, with its electrons exchanged at the valence band's top and no reservoir for its atoms. Its nearest atoms are in Å from its middle. An atom's moment is the spin in its share of the cell, which can be a neighbour's dangling bond's. A small v is a vacancy.", "notes_with_values_in_HSE06_unless_they_name_another_method": ["Some of these results are doubtful; see the notes after them."], "band_gap_eV": {"HSE06": 4.18, "PBE0": 4.9, "r2SCAN": 3.03}, "binding_energies": {"at_fixed_charge": [{"reaction": "Al_Ga(0) + Li_Ga(+1) → Al_Ga–Li_Ga(+1)", "binding_eV": {"HSE06": 0.06, "PBE0": 0.06, "r2SCAN": 0.06, "r2SCAN_in_the_large_cell": 0.06}}, {"reaction": "Al_Ga(0) + Li_Ga(0) → Al_Ga–Li_Ga(0)", "binding_eV": {"HSE06": -0.01, "PBE0": -0.02, "r2SCAN": 0.03, "r2SCAN_in_the_large_cell": 0.02}}, {"reaction": "Al_Ga(0) + Li_Ga(-1) → Al_Ga–Li_Ga(-1)", "binding_eV": {"HSE06": -0.01, "PBE0": -0.01, "r2SCAN": 0.02, "r2SCAN_in_the_large_cell": 0.02}}, {"reaction": "Al_Ga(0) + Li_Ga(-2) → Al_Ga–Li_Ga(-2)", "binding_eV": {"HSE06": 0.03, "PBE0": 0.03, "r2SCAN": 0.03, "r2SCAN_in_the_large_cell": 0.03}}], "by_fermi_level_in_HSE06": [{"fermi_level": "the host's own trapped hole's", "reaction": "Al_Ga(0) + Li_Ga(+1) → Al_Ga–Li_Ga(+1)", "doubt": "Undecided, since in HSE06 it would move by -0.8 eV with the rearranged states that aren't counted.", "binding_eV": {"HSE06": 0.06}}, {"fermi_level": "mid-gap", "reaction": "Al_Ga(0) + Li_Ga(-2) → Al_Ga–Li_Ga(-2)", "binding_eV": {"HSE06": 0.03}}, {"fermi_level": "the conduction band's bottom", "reaction": "Al_Ga(0) + Li_Ga(-2) → Al_Ga–Li_Ga(-2)", "binding_eV": {"HSE06": 0.03}}], "between_neutral_defects_in_HSE06": {"binding_eV": {"HSE06": -0.01}, "with_their_carriers_in_the_crystal": []}}, "stable_charges_in_HSE06": [1, 0, -1, -2], "charge_transition_levels": [{"transition": "(+1/0)", "above_valence_band_eV": {"HSE06": 1.12, "PBE0": 1.51, "r2SCAN": 0.27, "r2SCAN_in_the_large_cell": 0.29}, "below_conduction_band_in_HSE06_eV": 3.06}, {"transition": "(0/-1)", "above_valence_band_eV": {"HSE06": 1.34, "PBE0": 1.72, "r2SCAN": 0.62, "r2SCAN_in_the_large_cell": 0.62}, "below_conduction_band_in_HSE06_eV": 2.85}, {"transition": "(-1/-2)", "above_valence_band_eV": {"HSE06": 1.58, "PBE0": 1.96, "r2SCAN": 0.83, "r2SCAN_in_the_large_cell": 0.83}, "below_conduction_band_in_HSE06_eV": 2.61}], "parts_alone": {"Al_Ga": {"stable_charges_in_HSE06": [0], "charge_transition_levels": []}, "Li_Ga": {"stable_charges_in_HSE06": [1, 0, -1, -2], "charge_transition_levels": [{"transition": "(+1/0)", "above_valence_band_eV": {"HSE06": 1.05, "PBE0": 1.44, "r2SCAN": 0.24, "r2SCAN_in_the_large_cell": 0.26}, "below_conduction_band_in_HSE06_eV": 3.13}, {"transition": "(0/-1)", "above_valence_band_eV": {"HSE06": 1.34, "PBE0": 1.73, "r2SCAN": 0.61, "r2SCAN_in_the_large_cell": 0.62}, "below_conduction_band_in_HSE06_eV": 2.84}, {"transition": "(-1/-2)", "above_valence_band_eV": {"HSE06": 1.61, "PBE0": 2.0, "r2SCAN": 0.84, "r2SCAN_in_the_large_cell": 0.84}, "below_conduction_band_in_HSE06_eV": 2.57}]}}, "states": [{"method": "HSE06", "charge": 1, "stable_for_fermi_levels_eV": [0.0, 1.12], "net_spin_μB": 3, "structure": "One Al lies on a 6-fold site of Ga, with 6 O at 1.87 to 2.02 Å. One Li lies on a 4-fold site of Ga, with 4 O at 1.82 to 1.94 Å. Those two atoms are 3.52 Å apart. Its largest moments, in μB, are 0.91 on O, 0.82 on O and 0.82 on O.", "energy_eV": {"HSE06": 6824.894}, "of_which_Kumagai_Oba_correction_eV": -0.002, "nearest_atoms": ["Al -0.02 -0.79 1.58", "Li 0.02 0.79 -1.58", "O 1.31 0.79 -2.85", "O -1.83 -0.70 1.11", "O 0.28 -2.19 0.36", "O 1.81 -0.69 2.10", "O -0.19 -2.19 2.88", "O -1.11 -0.74 -1.88", "O -1.11 2.33 -1.86", "O 0.22 0.70 0.35", "O -0.19 0.75 2.88"], "next_state_found": {"method": "HSE06", "higher_by_eV": {"HSE06": 0.0}, "net_spin_μB": 1, "structure": "One Al lies on a 6-fold site of Ga, with 6 O at 1.87 to 2.02 Å. One Li lies on a 4-fold site of Ga, with 4 O at 1.81 to 1.94 Å. Those two atoms are 3.53 Å apart. Its largest moments, in μB, are 0.91 on O, 0.82 on O and -0.81 on O. With opposed moments it may be a broken-symmetry stand-in, in which case the true spin state and the gaps to other spins may differ."}}, {"method": "HSE06", "charge": 0, "stable_for_fermi_levels_eV": [1.12, 1.34], "net_spin_μB": 2, "structure": "One Al lies on a 6-fold site of Ga, with 6 O at 1.88 to 1.99 Å. One Li lies on a 4-fold site of Ga, with 4 O at 1.83 to 1.98 Å. Those two atoms are 3.54 Å apart. Its largest moments, in μB, are 0.82 on O and 0.81 on O.", "energy_eV": {"HSE06": 6826.014}, "of_which_Kumagai_Oba_correction_eV": 0, "nearest_atoms": ["Al -1.57 -0.75 -0.34", "Li 1.57 0.75 0.34", "O 1.86 0.77 2.15", "O 2.84 0.77 -1.03", "O -1.79 -2.19 0.85", "O -1.78 0.70 0.84", "O -3.37 -0.75 -0.94", "O 0.36 -0.77 -0.08", "O 0.42 2.29 -0.06", "O -1.37 0.72 -1.66", "O -1.35 -2.22 -1.66"], "next_state_found": {"method": "HSE06", "higher_by_eV": {"HSE06": 0.19}, "net_spin_μB": 2, "structure": "One Li lies on a 6-fold site of Ga, with 6 O at 1.94 to 2.23 Å. One Al lies on a 6-fold site of Ga, with 6 O at 1.88 to 1.97 Å. Those two atoms are 3.09 Å apart. Its largest moments, in μB, are 0.89 on O and 0.88 on O."}}, {"method": "HSE06", "charge": -1, "stable_for_fermi_levels_eV": [1.34, 1.58], "net_spin_μB": 1, "structure": "One Al lies on a 6-fold site of Ga, with 6 O at 1.78 to 2.05 Å. One Li lies on a 4-fold site of Ga, with 4 O at 1.83 to 2.05 Å. Those two atoms are 3.20 Å apart. Its largest moments, in μB, are 0.91 on O.", "energy_eV": {"HSE06": 6827.351}, "of_which_Kumagai_Oba_correction_eV": 0.302, "nearest_atoms": ["Al -1.40 -0.75 -0.19", "Li 1.40 0.75 0.19", "O 0.36 -0.77 0.11", "O 0.42 2.29 0.14", "O 2.88 0.77 -0.98", "O -1.84 0.71 0.95", "O -1.81 -2.22 0.95", "O -3.27 -0.76 -0.86", "O -1.28 0.72 -1.59", "O 1.86 0.76 2.20", "O -1.28 -2.25 -1.59"], "next_state_found": {"method": "HSE06", "higher_by_eV": {"HSE06": 0.05}, "net_spin_μB": 1, "structure": "One Al lies on a 6-fold site of Ga, with 6 O at 1.88 to 1.97 Å. One Li lies on a 6-fold site of Ga, with 6 O at 1.96 to 2.32 Å. Those two atoms are 3.25 Å apart. Its largest moments, in μB, are 0.88 on O."}}, {"method": "HSE06", "charge": -2, "stable_for_fermi_levels_eV": [1.58, 4.18], "net_spin_μB": 0, "structure": "One Al lies on a 6-fold site of Ga, with 6 O at 1.80 to 2.10 Å. One Li lies on a 6-fold site of Ga, with 6 O at 1.97 to 2.31 Å. Those two atoms are 2.96 Å apart.", "energy_eV": {"HSE06": 6828.928}, "of_which_Kumagai_Oba_correction_eV": 0.879, "nearest_atoms": ["Al -0.01 -1.48 0.06", "Li 0.01 1.48 -0.06", "O 0.41 -0.19 -1.13", "O -1.89 -1.53 -0.27", "O -0.17 -0.22 1.48", "O 0.29 -3.01 -1.08", "O 1.85 -1.58 0.71", "O -1.95 1.51 -0.31", "O 0.46 3.12 -1.17", "O -0.19 -3.05 1.44", "O 1.93 1.51 0.83", "O -0.16 3.18 1.51"], "next_state_found": {"method": "HSE06", "higher_by_eV": {"HSE06": 0.1}, "net_spin_μB": 0, "structure": "One Al lies on a 4-fold site of Ga, with 4 O at 1.71 to 1.82 Å. One Li lies on a 6-fold site of Ga, with 6 O at 2.02 to 2.29 Å. Those two atoms are 3.30 Å apart."}}], "search": {"charges_tried": [-4, -3, -2, -1, 0, 1, 2], "r2SCAN_relaxations_in_the_small_cell": 443, "r2SCAN_relaxations_in_the_main_cell": 36, "HSE06_relaxations": 23}, "host_crystal": {"lattice": "relaxed in r²SCAN", "primitive_cell_Å": ["0.0000 3.0389 0.0000", "-1.3883 0.0000 5.6397", "6.1273 -1.5195 0.0024"], "atoms_Å": ["Ga 0.7000 0.0000 1.6630", "Ga 4.0390 1.5195 3.9792", "Ga 3.9246 0.0000 1.0480", "Ga 0.8144 1.5195 4.5941", "O 1.1667 0.0000 3.4363", "O 3.5723 1.5195 2.2059", "O 2.0360 0.0000 0.3591", "O 2.7030 1.5195 5.2830", "O 5.0319 0.0000 4.2674", "O -0.2929 1.5195 1.3748"], "static_permittivity_in_r2SCAN_xx_yy_zz": [10.2, 10.4, 12.2], "supercells": {"small": {"atoms": 80, "nearest_image_Å": 9.5}, "main": {"atoms": 170, "nearest_image_Å": 12.6, "matrix": [[-2, -2, -1], [-4, 1, 0], [1, -1, -2]], "k_point": [0.23, -0.188, -0.083]}, "large": {"atoms": 340, "nearest_image_Å": 16.3}}}, "notes_on_the_results": {"notes_with_values_in_HSE06_unless_they_name_another_method": ["Al_Ga–Li_Ga(+1) has another spin within 0.1 eV, so its spin is undecided.", "Li_Ga(+1) has another spin within 0.1 eV, so its spin is undecided.", "Li_Ga(+2) has a state in which atoms of the host have joined or left their sites to take the further holes, which isn't counted. It would lie under the less positive charges for a Fermi level below 1.05 eV.", "In HSE06 the host traps a hole by itself, 0.24 eV from the band's edge, so a further one that a defect holds no more than 0.05 eV deeper isn't counted."]}, "run_times": ["search of many r²SCAN relaxations, four at a time, in the small cell, 10 runs (80 atoms): 520 to 2,631 s each on 16 vCPUs (AMD EPYC).", "r²SCAN relaxation, in the main cell, 37 runs: 52 to 490 s each on 8 vCPUs (AMD EPYC, Intel Xeon).", "HSE06 band edges, in the primitive cell (10 atoms): 16 s on 32 vCPUs (AMD EPYC).", "r²SCAN band edges, in the primitive cell, 2 runs (10 atoms): 4 to 44 s each on 32 vCPUs (AMD EPYC).", "HSE06 relaxation, in the main cell, 24 runs: 6 to 25 s each on one H100.", "r²SCAN relaxation, in the large cell: 58 s on 32 vCPUs (AMD EPYC).", "r²SCAN relaxation, in the large cell, 5 runs: 6 to 12 s each on one H100.", "PBE0 relaxation, in the main cell, 6 runs: 6 to 11 s each on one H100.", "PBE0 band edges, in the primitive cell (10 atoms): 13 s on 32 vCPUs (AMD EPYC)."]}